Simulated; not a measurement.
{"step": "CH3C(CH)CH* → CH3C(C)CH* + H*", "face": "θ-CuAl₂(101)", "about": "Part of a network of reactions for the thermal atomic layer deposition of CuAl2 on itself. The slab was cut from the crystal at rev-vdW-DF2's lattice (a = 6.044, c = 4.870 Å), and is 6.3 Å thick, with its lowest 42% of atoms held and Al and Cu outermost. In rev-vdW-DF2 its surface energy is 20% above that of the lowest face that was tried, (001), at chemical potentials midway between those of the film's equilibria with its two neighbouring solids. In rev-vdW-DF2's tests of this slab with Cl, CO and an adatom, a finer k-mesh than the energies' moved an energy of adsorption by up to 0.03 eV (2.5%), a wider cell (where the site was the same) by 0.01 eV (1.1%), and more held layers by 0.11 eV (10.4%), where the percentages are of those energies' mean size. By rev-vdW-DF2's static energies this ending would take up more Al even at the film's Al-poor limit, so a lone fragment here binds to a face that would probably be partly covered. The film is taken to be this form of the crystal, though it may grow in another, or be amorphous.", "method": "Plane-wave PAW DFT in our DFT code. rev-vdW-DF2 made the structures and vibrations, from starts that learned potentials proposed, and r²SCAN+rVV10, optB88-vdW and RPBE are single points on those structures. optB88-vdW is close kin to rev-vdW-DF2, so their agreement shows little, and RPBE has no dispersion, so it binds large fragments too weakly. A star marks what is adsorbed. Each fragment is alone in its cell on a clean face, where a film that grows is crowded and rough. Energies are electronic, with no zero-point energy unless they say so. The slab is Al48Cu24, with its lowest 30 atoms held, in a cell of 1.41 nm² by 22.5 Å, with a dipole correction. Its k-mesh is 2×2 shifted for structures and 3×3 shifted for energies, which are extrapolated from a Gaussian smearing of 0.2 eV. Each energy had a search for lower electronic states. rev-vdW-DF2's also tested for a magnet, and the other methods have spin only where it found one. Wavenumbers are with the slab held still, so by the reduced mass the stretch of a bond to one of its atoms is too low, by up to about half where that atom is much the lighter. Reactants and products are each at their lowest found, and apart, from runs that aren't among those timed here. Atoms count as bonded within 1.22 times the sum of their covalent radii plus 0.1 Å, and hollows of different stacking aren't told apart.", "search": "The learned potential PET-MAD began 18 scans and 40 guesses with the bonds half made, and refined the lowest, which it also tried at 24 other places. Another learned potential climbed from 32 copies of the lowest tops. DFT tried 2 of the lowest paths, and a lower one may exist. Moves between sites and conformers are taken to be faster than the step. One calculator jumped between all these structures, which is the likely cause of any warning on its trajectory's energy.", "known_errors": ["Against 15 barriers of small molecules on Ru, Rh, Ir and NiAl, derived from measurements (three are those of functionals that match molecular beams, one of them RPBE), the mean absolute error was 0.41 eV (46% of the mean size) in rev-vdW-DF2, 0.50 (55%) in r²SCAN+rVV10, 0.35 (39%) in optB88-vdW and 0.16 (18%) in RPBE. On average rev-vdW-DF2 put the 7 from the gas 0.56 eV (77%) too low, the 5 splittings on the surface 0.29 eV (31%) too low and the 3 recombinations 0.28 eV (22%) too high. In rev-vdW-DF2, 29 differences between them of over 0.2 eV (0.87 on average) were 58% off, and 86% had the right sign. So rev-vdW-DF2 missed our pass mark (0.2 eV and 25%, with differences under 50% off and 85% right in sign). RPBE met it. Trends between faces are barely tested. No measured case had a halogen, a precursor or a large ligand, or was on Mo or a silicide.", "A random 162 steps were searched again on PET-MAD alone, about three times as hard and from another seed. In rev-vdW-DF2 its top was over 0.1 eV lower (about 14% of a typical barrier) in 24, and that much higher in 11. Only 10 of the lower ones were converged saddles that lead to the products, and those were at most 0.5 eV lower.", "As a test of the program alone, VASP made r²SCAN+rVV10 single points on the same structures for 1099 steps of smaller fragments without spin. Its barriers differed from our DFT code's by a mean 0.004 eV (0.6% of their mean size), and by at most 0.03."], "outcome": "The top is a saddle that was converged on DFT's forces, with a negative curvature along its mode. DFT relaxations from its two sides gave the structures before and after it. Those could stop at 0.05 eV/Å, so either may be a shelf and no true minimum.", "top_above_the_reactants_eV": {"rev-vdW-DF2": 1.23, "r²SCAN+rVV10": 1.18, "optB88-vdW": 1.34, "RPBE": 1.49, "range": "0.31 eV, 24% of their mean size (0.16 eV without RPBE)"}, "reaction_energy_eV": {"rev-vdW-DF2": 0.16, "r²SCAN+rVV10": 0.03, "optB88-vdW": 0.19, "RPBE": 0.41, "range": "0.38 eV, 192% of their mean size (0.16 eV without RPBE)", "signs": "too near zero to tell"}, "rates": {"about": "By transition-state theory, at kT/h over the highest in free energy of the top and the two sides, with no tunnelling, diffusion or count of equivalent paths. Where two fragments meet, a constant is per site, and is to be multiplied by both coverages. The adsorbate's atoms vibrate harmonically on a rigid slab, with imaginary modes and those under 50 cm⁻¹ raised to that, which understates the entropy of what is loosely bound.", "°C": [200, 300, 400], "forward": {"rev-vdW-DF2_zero_point_change_to_the_top_eV": -0.2, "rev-vdW-DF2_prefactor_over_the_top_at_300_°C_per_s": "4.3e+12", "log10_rate_constant_per_s": {"rev-vdW-DF2": [1.6, 3.6, 5.0], "r²SCAN+rVV10": [2.1, 4.0, 5.4], "optB88-vdW": [0.5, 2.7, 4.2], "RPBE": [-1.1, 1.3, 3.1], "range": [3.2, 2.7, 2.3], "range_without_RPBE": [1.6, 1.3, 1.2]}}, "backward": {"rev-vdW-DF2_zero_point_change_to_the_top_eV": -0.08, "rev-vdW-DF2_prefactor_over_the_top_at_300_°C_per_s": "9.4e+12", "log10_rate_constant_per_s": {"rev-vdW-DF2": [2.3, 4.2, 5.6], "r²SCAN+rVV10": [1.5, 3.5, 5.0], "optB88-vdW": [1.5, 3.6, 5.0], "RPBE": [2.3, 4.2, 5.5], "range": [0.8, 0.7, 0.6], "range_without_RPBE": [0.8, 0.7, 0.6]}}}, "in_rev-vdW-DF2": {"apart": {"CH3C(CH)CH*": "C to 2 Al; C to 1 Al and 1 Cu", "CH3C(C)CH*": "C to 3 Al; C to 1 Al and 1 Cu", "H*": "H to 1 Al and 1 Cu"}, "along_the_path": {"before": {"eV_against_the_top_on_the_structures_mesh": -0.98, "parting_C4–H5_Å": 1.1, "bonded": "C to 1 Al and 1 Cu; C to 2 Al"}, "top": {"eV_against_the_top_on_the_structures_mesh": 0.0, "parting_C4–H5_Å": 1.63, "bonded": "C to 1 Al and 1 Cu; C to 3 Al; H to 2 Al and 1 Cu"}, "after": {"eV_against_the_top_on_the_structures_mesh": -0.99, "parting_C4–H5_Å": 3.06, "bonded": "C to 1 Al and 1 Cu; C to 3 Al; H to 1 Al and 1 Cu"}}, "at_the_top": {"bonds_to_the_slab_Å": {"C1–Al(s)": [1.97], "C1–Cu(s)": [2.18], "C4–Al(s)": [2.07, 2.09, 2.12], "H5–Cu(s)": [1.78], "H5–Al(s)": [1.98, 1.98]}, "own_bonds_Å": {"C1–H2": 1.1, "C1–C3": 1.4, "C3–C4": 1.48, "C3–C6": 1.51, "C6–H7": 1.1, "C6–H8": 1.1, "C6–H9": 1.1}, "bader_charge_e": -2.64, "bader_charges_e": {"C1": -0.79, "H2": 0.02, "C3": -0.04, "C4": -1.61, "H5": -0.27, "C6": 0.01, "H7": 0.02, "H8": 0.01, "H9": 0.0}, "work_function_eV": {"clean": 4.6, "with_it": 4.32}, "d_band_centre_of_the_bonded_atoms_when_clean_eV": -3.3, "largest_move_of_a_slab_atom_Å": 0.75, "wavenumbers_cm-1": "1075i 81 160 189 241 289 327 352 515 544 637 671 793 858 926 976 992 1057 1221 1334 1346 1415 1429 2905 2951 3016 3023", "structure_Å": "C1 0.00 0.00 1.27; H2 0.61 0.04 2.18; C3 -1.02 -0.96 1.25; C4 -1.99 -1.10 0.14; H5 -3.57 -1.06 0.57; C6 -1.24 -1.86 2.44; H7 -2.21 -1.62 2.91; H8 -0.45 -1.75 3.19; H9 -1.30 -2.92 2.14; Cu(s) 0.90 -1.33 -0.20; Al(s) -0.10 1.42 -0.08; Al(s) -1.16 -1.29 -1.80; Al(s) -3.10 0.50 -0.57; Al(s) -3.11 -2.86 -0.11; Cu(s) -5.12 -1.30 -0.26"}}, "doubts": ["Some of these results are doubtful; see the notes after them."], "notes_on_the_results": {"doubts": ["CH3C(CH)CH* moves an atom of the slab by 1.08 Å, so it doesn't simply lie on the face as that was cut."]}, "run_times": ["a search for a fragment's poses with the learned potential PET-MAD (81 atoms): 645 s on 16 vCPUs (Intel Xeon).", "a search for a step's saddles with the learned potential PET-MAD (81 atoms): 877 s on 16 vCPUs (Intel Xeon).", "rev-vdW-DF2 search for a saddle and its ends in our DFT code, with the learned potential PET-MAD choosing the steps (81 atoms): 995 s on 16 vCPUs (Intel Xeon).", "rev-vdW-DF2 relaxation of a slab in our DFT code (72 atoms): 53 s on 16 vCPUs (Intel Xeon).", "rev-vdW-DF2 single point on a slab in our DFT code, with a search for lower electronic states, 3 runs (72 to 81 atoms): 18 to 456 s each on 16 vCPUs (AMD EPYC, Intel Xeon).", "r²SCAN+rVV10 single point on a slab in our DFT code, with a search for lower electronic states, 2 runs (72 to 81 atoms): 152 to 342 s each on 16 vCPUs (Intel Xeon).", "optB88-vdW single point on a slab in our DFT code, with a search for lower electronic states, 2 runs (72 to 81 atoms): 28 to 34 s each on 16 vCPUs (AMD EPYC).", "RPBE single point on a slab in our DFT code, with a search for lower electronic states, 2 runs (72 to 81 atoms): 21 to 67 s each on 16 vCPUs (AMD EPYC, Intel Xeon).", "searches for saddles and their ends with a learned potential, and not DFT (81 atoms): 10 s on one shared H100.", "rev-vdW-DF2 force constants of an adsorbate by finite differences in our DFT code, 2 runs (81 atoms): 924 to 1,082 s each on 16 vCPUs (Intel Xeon)."]}